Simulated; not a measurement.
{"step": "CH3CHC* → CH2CHC* + H*", "face": "Ru(0001)", "about": "Part of a network of reactions for the thermal atomic layer deposition of Ru on itself. The slab was cut from the crystal at rev-vdW-DF2's lattice (a = 2.711, c = 4.276 Å), and is 6.4 Å thick, with its lowest 50% of atoms held. In rev-vdW-DF2's tests of this slab with Cl, CO and an adatom, a finer k-mesh than the energies' moved an energy of adsorption by up to 0.01 eV (0.5%), a wider cell (where the site was the same) by 0.01 eV (0.6%), and more held layers by 0.07 eV (3.3%), where the percentages are of those energies' mean size.", "method": "Plane-wave PAW DFT in our DFT code. rev-vdW-DF2 made the structures and vibrations, from starts that learned potentials proposed, and r²SCAN+rVV10, optB88-vdW and RPBE are single points on those structures. optB88-vdW is close kin to rev-vdW-DF2, so their agreement shows little, and RPBE has no dispersion, so it binds large fragments too weakly. A star marks what is adsorbed. Each fragment is alone in its cell on a clean face, where a film that grows is crowded and rough. Energies are electronic, with no zero-point energy unless they say so. The slab is Ru64, with its lowest 32 atoms held, in a cell of 1.02 nm² by 22.5 Å, with a dipole correction. Its k-mesh is 2×2 shifted for structures and 3×3 shifted for energies, which are extrapolated from a Gaussian smearing of 0.2 eV. Each energy had a search for lower electronic states. rev-vdW-DF2's also tested for a magnet, and the other methods have spin only where it found one. Wavenumbers are with the slab held still, so by the reduced mass the stretch of a bond to one of its atoms is too low, by up to about half where that atom is much the lighter. Reactants and products are each at their lowest found, and apart, from runs that aren't among those timed here. Atoms count as bonded within 1.22 times the sum of their covalent radii plus 0.1 Å, and hollows of different stacking aren't told apart.", "search": "The learned potential PET-MAD began 18 scans and 40 guesses with the bonds half made, and refined the lowest, which it also tried at 24 other places. DFT tried 2 of the lowest paths, and a lower one may exist. Moves between sites and conformers are taken to be faster than the step. One calculator jumped between all these structures, which is the likely cause of any warning on its trajectory's energy.", "known_errors": ["Against 15 barriers of small molecules on Ru, Rh, Ir and NiAl, derived from measurements (three are those of functionals that match molecular beams, one of them RPBE), the mean absolute error was 0.41 eV (46% of the mean size) in rev-vdW-DF2, 0.50 (55%) in r²SCAN+rVV10, 0.35 (39%) in optB88-vdW and 0.16 (18%) in RPBE. On average rev-vdW-DF2 put the 7 from the gas 0.56 eV (77%) too low, the 5 splittings on the surface 0.29 eV (31%) too low and the 3 recombinations 0.28 eV (22%) too high. In rev-vdW-DF2, 29 differences between them of over 0.2 eV (0.87 on average) were 58% off, and 86% had the right sign. So rev-vdW-DF2 missed our pass mark (0.2 eV and 25%, with differences under 50% off and 85% right in sign). RPBE met it. Trends between faces are barely tested. No measured case had a halogen, a precursor or a large ligand, or was on Mo or a silicide.", "A random 162 steps were searched again on PET-MAD alone, about three times as hard and from another seed. In rev-vdW-DF2 its top was over 0.1 eV lower (about 14% of a typical barrier) in 24, and that much higher in 11. Only 10 of the lower ones were converged saddles that lead to the products, and those were at most 0.5 eV lower.", "As a test of the program alone, VASP made r²SCAN+rVV10 single points on the same structures for 1099 steps of smaller fragments without spin. Its barriers differed from our DFT code's by a mean 0.004 eV (0.6% of their mean size), and by at most 0.03."], "outcome": "The top is a saddle that was converged on DFT's forces, with a negative curvature along its mode. DFT relaxations from its two sides gave the structures before and after it. Those could stop at 0.05 eV/Å, so either may be a shelf and no true minimum.", "top_above_the_reactants_eV": {"rev-vdW-DF2": 0.68, "r²SCAN+rVV10": 0.69, "optB88-vdW": 0.78, "RPBE": 0.88, "range": "0.20 eV, 26% of their mean size (0.10 eV without RPBE)"}, "reaction_energy_eV": {"rev-vdW-DF2": -0.19, "r²SCAN+rVV10": -0.31, "optB88-vdW": -0.03, "RPBE": 0.11, "range": "0.42 eV, 262% of their mean size (0.28 eV without RPBE)", "signs": "differ, but only by RPBE's"}, "rates": {"about": "By transition-state theory, at kT/h over the highest in free energy of the top and the two sides, with no tunnelling, diffusion or count of equivalent paths. Where two fragments meet, a constant is per site, and is to be multiplied by both coverages. The adsorbate's atoms vibrate harmonically on a rigid slab, with imaginary modes and those under 50 cm⁻¹ raised to that, which understates the entropy of what is loosely bound.", "°C": [200, 300, 400], "forward": {"rev-vdW-DF2_zero_point_change_to_the_top_eV": -0.16, "rev-vdW-DF2_prefactor_over_the_top_at_300_°C_per_s": "2.8e+12", "log10_rate_constant_per_s": {"rev-vdW-DF2": [6.8, 7.9, 8.6], "r²SCAN+rVV10": [6.7, 7.8, 8.5], "optB88-vdW": [5.8, 7.0, 7.8], "RPBE": [4.7, 6.1, 7.1], "range": [2.1, 1.8, 1.5], "range_without_RPBE": [1.0, 0.9, 0.8]}}, "backward": {"rev-vdW-DF2_zero_point_change_to_the_top_eV": -0.01, "rev-vdW-DF2_prefactor_over_the_top_at_300_°C_per_s": "1.8e+13", "log10_rate_constant_per_s": {"rev-vdW-DF2": [4.0, 5.7, 6.9], "r²SCAN+rVV10": [2.6, 4.6, 5.9], "optB88-vdW": [4.6, 6.2, 7.3], "RPBE": [5.1, 6.6, 7.6], "range": [2.5, 2.0, 1.7], "range_without_RPBE": [2.0, 1.6, 1.4]}}}, "in_rev-vdW-DF2": {"apart": {"CH3CHC*": "C to 3 Ru; C to 1 Ru", "CH2CHC*": "C to 3 Ru; C to 1 Ru; C to 2 Ru", "H*": "H to 3 Ru"}, "along_the_path": {"before": {"eV_against_the_top_on_the_structures_mesh": -0.69, "parting_C4–H7_Å": 1.1, "bonded": "C to 3 Ru; C to 1 Ru"}, "top": {"eV_against_the_top_on_the_structures_mesh": 0.0, "parting_C4–H7_Å": 1.61, "bonded": "C to 3 Ru; C to 1 Ru (×2); H to 1 Ru"}, "after": {"eV_against_the_top_on_the_structures_mesh": -0.59, "parting_C4–H7_Å": 2.69, "bonded": "C to 3 Ru; C to 1 Ru (×2); H to 3 Ru"}}, "at_the_top": {"bonds_to_the_slab_Å": {"C1–Ru(s)": [2.0, 2.02, 2.09], "C2–Ru(s)": [2.22], "C4–Ru(s)": [2.36], "H7–Ru(s)": [1.67]}, "own_bonds_Å": {"C1–C2": 1.43, "C2–H3": 1.1, "C2–C4": 1.49, "C4–H5": 1.1, "C4–H6": 1.1}, "bader_charge_e": -0.63, "bader_charges_e": {"C1": -0.51, "C2": -0.09, "H3": 0.05, "C4": -0.12, "H5": 0.05, "H6": 0.04, "H7": -0.05}, "work_function_eV": {"clean": 5.3, "with_it": 4.85}, "d_band_centre_of_the_bonded_atoms_when_clean_eV": -1.46, "largest_move_of_a_slab_atom_Å": 0.13, "wavenumbers_cm-1": "908i 138 219 261 330 357 473 495 557 712 778 959 1032 1120 1155 1299 1387 1835 2962 3006 3024", "structure_Å": "C1 0.00 0.00 1.26; C2 0.39 1.09 2.10; H3 -0.34 1.54 2.79; C4 1.83 1.39 2.34; H5 2.46 0.52 2.56; H6 1.95 2.15 3.11; H7 2.70 2.49 1.55; Ru(s) -1.48 -0.76 0.12; Ru(s) 1.36 -0.80 0.03; Ru(s) -0.07 1.67 0.01; Ru(s) 2.60 1.63 0.12"}}, "run_times": ["a search for a fragment's poses with the learned potential PET-MAD (71 atoms): 154 s on 16 vCPUs (AMD EPYC).", "a search for a step's saddles with the learned potential PET-MAD (71 atoms): 632 s on 16 vCPUs (AMD EPYC).", "rev-vdW-DF2 search for a saddle and its ends in our DFT code, with the learned potential PET-MAD choosing the steps (71 atoms): 406 s on 16 vCPUs (AMD EPYC).", "rev-vdW-DF2 relaxation of a slab in our DFT code (64 atoms): 29 s on 16 vCPUs (AMD EPYC).", "rev-vdW-DF2 single point on a slab in our DFT code, with a search for lower electronic states, 3 runs (64 to 71 atoms): 16 to 310 s each on 16 vCPUs (AMD EPYC).", "r²SCAN+rVV10 single point on a slab in our DFT code, with a search for lower electronic states, 2 runs (64 to 71 atoms): 119 to 130 s each on 16 vCPUs (AMD EPYC).", "optB88-vdW single point on a slab in our DFT code, with a search for lower electronic states, 2 runs (64 to 71 atoms): 32 to 50 s each on 16 vCPUs (AMD EPYC).", "RPBE single point on a slab in our DFT code, with a search for lower electronic states, 2 runs (64 to 71 atoms): 24 to 34 s each on 16 vCPUs (AMD EPYC).", "rev-vdW-DF2 force constants of an adsorbate by finite differences in our DFT code, 2 runs (71 atoms): 183 to 311 s each on 16 vCPUs (AMD EPYC)."]}